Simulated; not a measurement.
{"formula": "Ag2Te2O7", "space_group": "Imma", "property": "orbital make-up of the electronic states", "method": {"name": "r²SCAN, with Löwdin's projections of the states", "program": "our DFT code", "known_error": "In our tests on 61 crystals, our DFT code and VASP agreed within 0.05 eV on a centre and 1 point on a share nine times in ten, but another choice of orbitals often changes a share by 10 to 60% of itself, and typically moves a centre by 0.1 eV, or by 0.3 for an early metal's d and 0.7 for a metal's p."}, "notes": ["Our DFT code projects the states on free atoms' orbitals, made orthogonal by Löwdin's method, and our own script averages over energy, so counts and shares are approximate.", "A shell's centre is the mean energy of the middle 80% of its filled states, over all its element's atoms, and its marks are the means around their 10% and 90% points. Its count includes its share of the bonds, so a formally empty shell has one too.", "What a shell has below the lowest energy that is counted, as in the 2s bands of N, O and F, is left out, so its count can be short.", "Energies are from the Fermi level, and states are counted down to −12 eV, or −17 for Te 5s. A shell may have gaps between its marks, so its centre is a mean and needn't be a level. Weight in a distant band can pull a mark far out, and the centre too.", "Densities of states are of both spins, and are converged to about 5%, except beside narrow peaks and in dips. Those at the Fermi level are averaged over about 0.1 eV, so beside a steep edge they take in its tail.", "The rest of the states lies in shells that aren't named, such as most elements' outer s, or in no orbital, as between the atoms. Most metals' empty p shells aren't projected on, so their neighbours' counts and shares take in part of that weight.", "These states are calculated without spin–orbit coupling, which would split Te 5p.", "The remaining notes are on the crystal's structure and ground state.", "r²SCAN puts Cu's and Ag's filled d levels too high, so such a compound's gap is typically 0.8 to 1.5 eV too narrow, and can close."], "caution": "Some of these results are doubtful; see the notes after them.", "values": {"filled_shells": {"Ag 4d": {"electrons_per_atom": 9.9, "centre_eV": -1.54, "lower_mark_eV": -3.4, "upper_mark_eV": -0.5}, "Te 5s": {"electrons_per_atom": 0.7, "centre_eV": -11.32, "lower_mark_eV": -13.2, "upper_mark_eV": -5.5}, "Te 5p": {"electrons_per_atom": 1.2, "centre_eV": -7.33, "lower_mark_eV": -9.7, "upper_mark_eV": -4.1}, "O 2p": {"electrons_per_atom": 4.9, "centre_eV": -4.16, "lower_mark_eV": -7.6, "upper_mark_eV": -1.7}}, "states_at_the_fermi_level_per_eV_per_atom": 0.093, "mean_states_per_eV_per_atom_in_ranges_from_the_fermi_level": {"−1.5 to 0 eV": 0.92, "−0.3 to 0 eV": 0.68, "0 to 0.3 eV": 0.026, "0 to 1.5 eV": 0.054}, "shares_at_the_fermi_level_percent": {"Ag 4d": 57, "O 2p": 38, "Te 5s": 1, "Te 5p": 1, "the rest": 3}, "states_at_the_fermi_level_per_eV_per_atom_of_its_element": {"Ag 4d": 0.29, "Te 5s": 0.004, "Te 5p": 0.003, "O 2p": 0.056}}, "structure": {"cell": {"a": 7.299, "b": 10.229, "c": 7.578}, "sites": [["Ag", "4a", 0, 0, 0], ["Ag", "4c", 0.25, 0.25, 0.25], ["Te", "4b", 0, 0, 0.5], ["Te", "4d", 0.25, 0.25, 0.75], ["O", "4e", 0, 0.25, 0.8394], ["O", "8h", 0, 0.0837, 0.2826], ["O", "16j", 0.2023, 0.1205, 0.5731]], "relaxed_in": "r²SCAN", "starting_structure": "a calculated one from the Materials Project"}, "ground_state": {"method": "r²SCAN", "program": "our DFT code", "energy_above_hull_meV_per_atom": 0, "magnetic_order": "none"}, "notes_on_the_results": {"notes": ["Averaged over about 0.1 eV, the curve that gives the ranges' means has 0.310 at its own Fermi level, so the figures at the Fermi level depend much on how the states are smeared and sampled.", "Within 1.5 eV of the Fermi level the density of states, per eV and atom and averaged over about 0.1 eV, is highest (2.40) at −1.35 eV. It stays above half of that from −1.68 to −1.18 eV. Within 1.5 eV of the Fermi level it is lowest (0.028) at +0.20 eV."]}, "run_times": {"this_property": ["Our DFT code, r²SCAN single point with density of states (22 atoms, 6×6×6 k-mesh, 11×11×11 k-mesh for the density of states): 39 s on 16 vCPUs (AMD EPYC)."]}}